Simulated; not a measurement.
{"formula": "K4Pb9", "space_group": "P2_1/m", "property": "refractive index and optical absorption", "method": {"name": "r²SCAN by independent particles, moved to HSE06's gap, without excitons, local fields, phonons or spin–orbit coupling", "program": "dft", "known_error": "In our tests on 54 crystals with direct gaps over 1.2 eV, it missed the refractive index measured below the gap by 3% on average, while Abbe numbers were about a quarter too high, and absorption near the edge was often only half the measured."}, "notes": ["If p, d or f levels of Pb form a band edge, spin–orbit coupling mixes them, which can brighten a weak or forbidden transition, though not one that parity forbids, and can shrink the spread between polarisations.", "Coordinates of k are in the reciprocal axes of the conventional cell.", "The remaining notes are on the crystal's structure and ground state.", "Without spin–orbit coupling, the gap in r²SCAN of a compound of Pb, Bi or Po can be far wider than the real one, as it is in PbTe and Bi₂Te₃."], "caution": "Some of these results are doubtful; see the notes after them.", "structure": {"cell": {"a": 9.656, "b": 13.516, "c": 16.13, "beta": 102.88}, "sites": [["K", "2e", 0.1299, 0.25, 0.205], ["K", "2e", 0.2651, 0.25, 0.5672], ["K", "4f", 0.0516, -0.0023, 0.365], ["K", "4f", 0.3197, 0.5986, 0.9058], ["K", "4f", 0.3763, 0.5705, 0.2144], ["Pb", "2e", 0.4531, 0.25, 0.9262], ["Pb", "2e", 0.5169, 0.25, 0.2459], ["Pb", "2e", 0.8429, 0.25, 0.3136], ["Pb", "2e", 0.8704, 0.25, 0.5093], ["Pb", "2e", 0.944, 0.25, 0.7569], ["Pb", "2e", 0.9502, 0.25, 0.975], ["Pb", "4f", 0.0082, 0.0615, 0.8785], ["Pb", "4f", 0.2426, 0.1349, 0.7833], ["Pb", "4f", 0.258, 0.1338, 0.0259], ["Pb", "4f", 0.3034, 0.5668, 0.6212], ["Pb", "4f", 0.3873, 0.1312, 0.3788], ["Pb", "4f", 0.3878, 0.633, 0.4498]], "relaxed_in": "r²SCAN", "starting_structure": "a measured one from the Crystallography Open Database"}, "values": {"refractive_index_at_long_wavelengths": 4.3, "electronic_permittivity": 18.5, "refractive_index_at_589_nm": 4.12, "refractive_index_at_589_nm_by_polarisation": {"nearly perpendicular to the ab plane": 3.81, "along b": 4.25, "at 7° from a": 4.33}, "birefringence_at_long_wavelengths": 0.551, "birefringence_at_589_nm": 0.521, "abbe_number": null, "onset_of_direct_absorption_at_1_per_μm_eV": 0.64, "onset_above_band_gap_eV": 0.15, "onset_of_direct_absorption_at_10_per_μm_eV": 1.06, "direct_absorption_at_589_nm_per_μm": 57, "efficiency_of_an_ideal_solar_cell_0.5_μm_thick_by_direct_absorption_percent": 13.2}, "ground_state": {"method": "r²SCAN", "program": "dft", "energy_above_hull_meV_per_atom": 0, "magnetic_order": "none"}, "notes_on_the_results": {"notes": ["Every transition is moved up by 0.01 eV, which makes the least direct gap 0.49 eV, as in HSE06. That is also its band gap.", "The transition across r²SCAN's least direct gap, at the zone-boundary point k = (0.5, 0, −0.5), is weak: its Kane energy 2|p|²/m is 0.16 eV, as a mean over polarisations. The first transition at that point whose mean Kane energy is 1 eV or more lies 0.50 eV higher.", "Some polarisation reaches 1 per μm at 0.61 eV, and at 0.81 eV all of them do, a spread of 0.20 eV. The first polarisation lies perpendicular to the ab plane and the last at 5° from a, 86° apart.", "Up to 7 eV, the mean ε₂, smoothed by 0.1 eV, has a peak of 22 at 2.5 eV.", "Light of 589 nm lies above the direct gap, so the index there is the real part of a complex one, which we haven't tested and which can change fast with the wavelength. The mean index doesn't rise from 656 nm to 486, where it is 4.40 and 3.61, so it has no Abbe number.", "Sunlight (AM1.5G) offers 66.8 mA/cm² above the band gap of 0.49 eV, of which a film 500 nm thick on a mirror, with no reflection at its front, absorbs 61.5. With only the radiative loss of a perfect absorber with that gap, a film's efficiency would be 13.2%.", "Spin–orbit coupling, which is left out, widens the least direct gap by 0.11 eV, and may move the onsets by as much.", "The onsets share the error of HSE06's gap. In our tests on 27 semiconductors to which it gave under 1 eV, HSE06 missed the measured gap by 0.2 eV on average.", "The remaining notes are on the crystal's structure and ground state.", "The ground state's band edges weren't searched for again with spin–orbit coupling, so its gap with that may be too wide."]}, "run_times": {"this_property": ["HSE06 single point with band energies (52 atoms, 2 k-points, bands at 3 k-points): 91 s on 32 vCPUs (Intel Xeon).", "r²SCAN single point with independent-particle optics (52 atoms, 24 k-points, 664 bands, k·p interpolation between the k-points): 5.0 min on 16 vCPUs (Intel Xeon).", "r²SCAN single point with independent-particle optics (52 atoms, 24 k-points, 1 k-point for the optics, 70 empty bands): 2.7 min on 16 vCPUs (Intel Xeon).", "Together these used 2.9 vCPU-hours."]}}